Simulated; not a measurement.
{"formula": "K3Ac(BO3)2", "space_group": "P-3m1", "property": "orbital make-up of the electronic states", "method": {"name": "r²SCAN, with Löwdin's projections of the states", "program": "our DFT code", "known_error": "In our tests on 61 crystals, our DFT code and VASP agreed within 0.05 eV on a centre and 1 point on a share nine times in ten, but another choice of orbitals often changes a share by 10 to 60% of itself, and typically moves a centre by 0.1 eV, or by 0.3 for an early metal's d and 0.7 for a metal's p."}, "notes": ["Our DFT code projects the states on free atoms' orbitals, made orthogonal by Löwdin's method, and our own script averages over energy, so counts and shares are approximate.", "A shell's centre is the mean energy of the middle 80% of its filled states, over all its element's atoms, and its marks are the means around their 10% and 90% points. Its count includes its share of the bonds, so a formally empty shell has one too.", "What a shell has below the lowest energy that is counted, as in the 2s bands of N, O and F, is left out, so its count can be short.", "Energies are from the valence-band top, and states are counted down to −12 eV, or −17 for K 3p. A shell may have gaps between its marks, so its centre is a mean and needn't be a level. Weight in a distant band can pull a mark far out, and the centre too.", "The shares of the highest filled and the lowest empty state are means over any states that are degenerate with them. Those within 0.3 eV can differ, since a flatter band nearby can outweigh that state.", "The d shell of Ac is wide enough to take in part of the neighbours' states, so its weight in the filled states can be too high.", "The f shell of Ac is empty in the free atom, so its count is mixed in from other states, and its weight in the filled states depends much on the projection.", "The values leave out spin–orbit coupling.", "The remaining notes are on the crystal's structure and ground state.", "The gap in r²SCAN is typically 20 to 30% too narrow, by our tests."], "caution": "Some of these results are doubtful; see the notes after them.", "values": {"filled_shells": {"K 3p": {"electrons_per_atom": 5.9, "centre_eV": -12.77, "lower_mark_eV": -13.1, "upper_mark_eV": -12.3}, "Ac 6d": {"electrons_per_atom": 1.1, "centre_eV": -3.0, "lower_mark_eV": -5.5, "upper_mark_eV": -1.0}, "Ac 5f": {"electrons_per_atom": 0.5, "centre_eV": -2.24, "lower_mark_eV": -4.6, "upper_mark_eV": -0.7}, "B 2p": {"electrons_per_atom": 1.1, "centre_eV": -4.0, "lower_mark_eV": -4.6, "upper_mark_eV": -3.6}, "O 2p": {"electrons_per_atom": 4.9, "centre_eV": -2.38, "lower_mark_eV": -5.0, "upper_mark_eV": -0.7}}, "shares_within_0.3_eV_of_the_valence_band_top_percent": {"O 2p": 97, "Ac 5f": 1, "the rest": 1}, "shares_within_0.3_eV_of_the_conduction_band_bottom_percent": {"Ac 6d": 15, "O 2p": 2, "the rest": 83}, "shares_of_the_highest_filled_state_percent": {"O 2p": 99, "the rest": 1}, "shares_of_the_lowest_empty_state_percent": {"Ac 6d": 15, "the rest": 85}}, "structure": {"cell": {"a": 5.698, "c": 7.009}, "sites": [["K", "1a", 0, 0, 0], ["K", "2d", "1/3", "2/3", 0.2043], ["Ac", "1b", 0, 0, 0.5], ["B", "2d", "1/3", "2/3", 0.7285], ["O", "6i", 0.1932, 0.8068, 0.7299]], "relaxed_in": "r²SCAN", "starting_structure": "a calculated one from the Alexandria database"}, "ground_state": {"method": "r²SCAN", "program": "our DFT code", "energy_above_hull_meV_per_atom": 0, "magnetic_order": "none"}, "notes_on_the_results": {"notes": ["The highest energy at which K 3p holds most of the states is −12.06 eV, and the next band begins 6.05 eV above that.", "The rest of the states lies in shells that aren't named, such as most elements' outer s, or in no orbital, as between the atoms. At the conduction-band bottom it is so large that the named shells are a poor description. Most metals' empty p shells aren't projected on, so their neighbours' counts and shares take in part of that weight."]}, "run_times": {"this_property": ["Our DFT code, r²SCAN single point with density of states (12 atoms, 100 k-points, 968-point k-mesh for the density of states): 12 s on 16 vCPUs (Intel Xeon)."]}}